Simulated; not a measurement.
{"formula": "CoRh6Zn", "space_group": "C2/m", "property": "magnetic ground state among collinear orders", "method": {"name": "r²SCAN", "program": "dft", "known_error": "On metals of V to Ni other than oxides and halides in our tests, it told rightly whether a magnet has a net moment or is an antiferromagnet in 82 of 96, made strong magnets' net moments 14% too large on average, and gave moments to 13 of 22 that have no magnetic order. Its competing phases and elements may have used any of our builds. Put on one zero, their energies agreed within 0.13 meV per atom in nine of ten, but about one magnetic run in fifty ended in another state."}, "notes": ["The moments are spins alone, and a site's is that within a sphere whose radius is about 0.4 of its atom's shortest bond.", "A label such as Rh1 counts that element's sites, in the structure's order.", "r²SCAN puts the magnetic metals Cr, Fe and Co too low in energy beside many of their compounds, so one that has been made can seem unstable, most of all where that element is among its competing phases.", "Plain r²SCAN's moments in the antiferromagnetic metals that we tested were about right where the measured ones are large, but 1 to 2 μB too high where those are about 2 μB or less. Plain r²SCAN also gives moments, small or large, to many metals that have no magnetic order."], "caution": "Some of these results are doubtful; see the notes after them.", "structure": {"cell": {"a": 8.397, "b": 3.778, "c": 7.571, "beta": 116.82}, "sites": [["Co", "2a", 0, 0, 0], ["Rh", "4i", 0.2483, 0, 0.3729], ["Rh", "4i", 0.252, 0, 0.8777], ["Rh", "4i", 0.5, 0, 0.7534], ["Zn", "2c", 0, 0, 0.5]], "relaxed_in": "r²SCAN", "starting_structure": "a calculated one from the Alexandria database"}, "values": {"magnetic_order": "antiferromagnetic", "kind_of_order_is_decided_in_this_method": true, "net_moment_μB_per_formula_unit": 0.0, "site_moments_μB": {"Co": [2.19, -2.19], "Rh1": [0.09, -0.09], "Rh2": [0.35, -0.35], "Rh3": [0.11, -0.11]}, "list_of_orders": [{"order": "the ground state's order (spins opposed in none of the Co–Co pairs at 3.78 Å, none at 4.60 Å and half at 7.06 Å)", "energy_meV_per_magnetic_atom": -7.3}, {"order": "spins opposed in none of the Co–Co pairs at 3.78 Å, none at 4.60 Å and 1/4 at 7.06 Å", "energy_meV_per_magnetic_atom": -3.8}, {"order": "parallel spins", "energy_meV_per_magnetic_atom": 0}, {"order": "spins opposed in none of the Co–Co pairs at 3.78 Å, half at 4.60 Å and 3/4 at 7.06 Å", "energy_meV_per_magnetic_atom": 19.1}, {"order": "spins opposed in all of the Co–Co pairs at 3.78 Å, half at 4.60 Å and half at 7.06 Å", "energy_meV_per_magnetic_atom": 90}]}, "ground_state": {"method": "r²SCAN", "program": "dft", "energy_above_hull_meV_per_atom": 26}, "notes_on_the_results": {"notes": ["By their coarse meshes of k-points, the list's energies can be several meV off.", "Spins are parallel out to 4.60 Å, and opposed in half of the Co–Co pairs at 7.06 Å and in half at 7.56 Å. The spins form alternating (001) layers, 6.8 Å apart.", "This is the lowest state found from nine collinear starts. The list's distances and energies, per Co, are from rougher runs with fewer k-points, on the structure relaxed from parallel spins. With the two compared states relaxed and with the full k-points, this state lies 11.2 meV per Co below parallel spins. The list leaves out further states, from +48 up."]}}